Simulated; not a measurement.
{"formula": "C18H16FNO", "space_group": "P2_1", "property": "relaxed structure and formation energy", "method": {"name": "r²SCAN+rVV10", "program": "dft", "known_error": "On molecular and organic crystals with hydrogen in our tests, none with a Hubbard U, it put 14 formation energies 0.1 eV per atom below their measured enthalpies, and made volumes 5% too small, on average. Its competing phases and elements may have used any of our builds. Put on one zero, their energies agreed within 0.13 meV per atom in nine of ten, but about one magnetic run in fifty ended in another state."}, "notes": ["The hull is built from a list of measured and predicted phases of these elements, in the same method. Most of those were relaxed by a learned potential and then loosely by DFT, which in a few left the potential's cell as it was.", "The formation energy leaves out zero-point energy, which matters with so much hydrogen.", "The cohesive energy is relative to free atoms, and not to free molecules.", "An organic compound can lie far above the hull and still keep, since its bonds change only over high barriers.", "The groups are judged by their atoms' distances, and leave out bonds to metals.", "A label such as C1 counts that element's sites, in the structure's order.", "The formation energy is relative to graphite, H₂ molecules, O₂ molecules, N₂ molecules and F₂ molecules.", "Our list of phases has no other structure of this formula, so none was compared.", "In a crystal of molecules, the gap in r²SCAN+rVV10 was typically 35 to 45% narrower than by G₀W₀ in our tests."], "values": {"formation_energy_eV_per_atom": -0.066, "energy_above_hull_meV_per_atom": 263, "cohesive_energy_eV_per_atom": 5.06, "band_gap_eV": 3.29, "gap_is_direct": false, "least_direct_gap_eV": 3.33, "density_g_per_cm3": 1.4, "volume_Å3_per_atom": 9.02, "magnetic_order": "none", "covalent_groups_of_non_metals_per_formula_unit": {"C18H16FNO": 1}, "dimensions_of_bonding": 0, "is_polar": true, "nearest_neighbours_Å": {"C–H": 1.08, "C–C": 1.34, "C–F": 1.35, "O–N": 1.44}, "neighbours": {"C1, C2, C4, C6, C9, C10, C14, C15, C17 and C18": "1 H at 1.08 to 1.09 Å and 2 C at 1.34 to 1.49 Å (C–C–C 118 to 127°)", "C3": "1 H at 1.09 Å, 2 C at 1.49 and 1.55 Å and 1 N at 1.50 Å", "C5": "2 C at 1.39 and 1.40 Å and 1 N at 1.44 Å", "C7": "1 H at 1.09 Å, 1 O at 1.45 Å and 2 C at 1.52 and 1.53 Å", "C8 and C12": "3 C at 1.39 to 1.50 Å", "C11 and C13": "2 H at 1.09 to 1.10 Å (107 to 108° apart) and 2 C at 1.50 to 1.55 Å (C–C–C 103 to 109°)", "C16": "1 F at 1.35 Å and 2 C at 1.38 and 1.39 Å", "H1, H2, H3, H4, H5, H6, H7, H8, H9, H10, H11, H12, H13, H14, H15 and H16": "1 C at 1.08 to 1.10 Å", "O": "1 N at 1.44 Å and 1 C at 1.45 Å (N–O–C 104°)", "N": "1 O at 1.44 Å and 2 C at 1.44 and 1.50 Å", "F": "1 C at 1.35 Å"}, "lowest_mixture_of_other_formulas": [{"formula": "C", "share_of_atoms": 0.419}, {"formula": "CH4", "space_group": "I-43m", "share_of_atoms": 0.338, "formation_energy_eV_per_atom": -0.258, "structure_is_from": "the Materials Project"}, {"formula": "NH4F", "space_group": "P-43m", "share_of_atoms": 0.162, "formation_energy_eV_per_atom": -0.962, "structure_is_from": "our own calculations"}, {"formula": "H2O", "space_group": "R-3", "share_of_atoms": 0.081, "formation_energy_eV_per_atom": -1.067, "structure_is_from": "the Materials Project"}], "energy_above_that_mixture_meV_per_atom": 263}, "structure": {"cell": {"a": 5.286, "b": 7.862, "c": 16.139, "beta": 95.69}, "sites": [["C", "2a", 0.015, -0.0064, 0.4665], ["C", "2a", 0.0158, 0.4575, 0.2307], ["C", "2a", 0.0382, 0.8552, 0.1688], ["C", "2a", 0.0468, 0.9123, 0.3207], ["C", "2a", 0.06, 0.5475, 0.1594], ["C", "2a", 0.1021, -0.0064, 0.5506], ["C", "2a", 0.1451, 0.7636, 0.0335], ["C", "2a", 0.1497, 0.91, 0.4081], ["C", "2a", 0.152, 0.8426, 0.2568], ["C", "2a", 0.169, 0.3206, 0.2572], ["C", "2a", 0.2339, 0.8851, 0.1047], ["C", "2a", 0.2545, 0.5, 0.1113], ["C", "2a", 0.2978, 0.5999, 0.0346], ["C", "2a", 0.3264, 0.9097, 0.5779], ["C", "2a", 0.3764, 0.8266, 0.4366], ["C", "2a", 0.3617, 0.2759, 0.2092], ["C", "2a", 0.4044, 0.3601, 0.1367], ["C", "2a", 0.4629, 0.8261, 0.5205], ["H", "2a", -0.0067, 0.0593, 0.5943], ["H", "2a", 0.1083, 0.4539, 0.8366], ["H", "2a", 0.139, 0.9976, 0.7347], ["H", "2a", 0.1322, 0.4804, 0.6923], ["H", "2a", 0.1609, 0.5586, 0.5543], ["H", "2a", 0.1257, 0.825, 0.9725], ["H", "2a", 0.1405, 0.2504, 0.3132], ["H", "2a", 0.231, 1.0173, 0.0842], ["H", "2a", 0.2391, 0.5234, 0.9792], ["H", "2a", 0.3315, 0.7745, 0.2667], ["H", "2a", 0.3968, 0.9087, 0.6433], ["H", "2a", 0.3622, 0.2598, 0.4591], ["H", "2a", 0.4266, 0.854, 0.1312], ["H", "2a", 0.4419, 0.8195, 0.8983], ["H", "2a", 0.4861, 0.7605, 0.3933], ["H", "2a", 0.4999, 0.6275, 0.0337], ["O", "2a", 0.1115, 0.218, 0.95], ["N", "2a", 0.0952, 0.1946, 0.8614], ["F", "2a", 0.4823, 0.6455, 0.7655]], "relaxed_in": "r²SCAN+rVV10", "before_relaxation": {"source": "a measured one from the Crystallography Open Database", "space_group": "P2_1", "cell": {"a": 5.417, "b": 8.016, "c": 16.231, "beta": 96.75}, "sites": [["C", "2a", 0.0178, 0, 0.4623], ["C", "2a", 0.033, 0.4531, 0.2298], ["C", "2a", 0.0376, 0.8454, 0.1678], ["C", "2a", 0.0467, 0.9115, 0.3177], ["C", "2a", 0.0735, 0.5433, 0.1598], ["C", "2a", 0.1038, 0.0047, 0.5464], ["C", "2a", 0.1459, 0.757, 0.0341], ["C", "2a", 0.1475, 0.9152, 0.406], ["C", "2a", 0.1481, 0.8386, 0.2568], ["C", "2a", 0.1846, 0.3193, 0.2558], ["C", "2a", 0.2282, 0.8775, 0.1051], ["C", "2a", 0.263, 0.5003, 0.1127], ["C", "2a", 0.3014, 0.6, 0.0362], ["C", "2a", 0.3224, 0.9234, 0.5756], ["C", "2a", 0.3684, 0.8346, 0.4366], ["C", "2a", 0.3722, 0.2785, 0.2082], ["C", "2a", 0.4128, 0.3636, 0.138], ["C", "2a", 0.4548, 0.8386, 0.5204], ["H", "2a", 0.0129, 0.0635, 0.5837], ["H", "2a", 0.0893, 0.4366, 0.8384], ["H", "2a", 0.0998, 0.9831, 0.7398], ["H", "2a", 0.107, 0.4671, 0.6969], ["H", "2a", 0.1325, 0.5558, 0.5572], ["H", "2a", 0.1426, 0.8144, 0.9792], ["H", "2a", 0.1609, 0.258, 0.3043], ["H", "2a", 0.2203, 0.9946, 0.0856], ["H", "2a", 0.2518, 0.5326, 0.9858], ["H", "2a", 0.2989, 0.7788, 0.2701], ["H", "2a", 0.3814, 0.9257, 0.633], ["H", "2a", 0.3948, 0.2832, 0.4598], ["H", "2a", 0.3996, 0.8526, 0.1303], ["H", "2a", 0.4581, 0.83, 0.8933], ["H", "2a", 0.4605, 0.7762, 0.3995], ["H", "2a", 0.4791, 0.6296, 0.0372], ["O", "2a", 0.1043, 0.2076, 0.9508], ["N", "2a", 0.0865, 0.1856, 0.8616], ["F", "2a", 0.4736, 0.6497, 0.7665]]}}, "measured": ["Measured at 120 K: a = 5.417 Å, b = 8.016 Å, c = 16.231 Å and β = 96.75° (Acosta et al., Acta Crystallographica C, 2008; COD 2016762). The relaxed volume is 4.6% smaller. In the measured cell, the relaxed fractional coordinates put every atom but H within 0.12 Å of its measured place, and every H within 0.27 Å. A measured place of H is often rough, above all where it was found with X-rays, which hardly see H and put it too near the atom that it is bonded to."], "notes_on_the_results": {"notes": ["DFT reaches this structure both by itself and after a learned potential has taken the relaxation's first steps. No distortion of lower symmetry was looked for, except any that an order of spins or orbitals brings, so the crystal may be unstable against one.", "The strongest bonds, judged by their lengths, form separate C₁₈H₁₆ONF groups, and the shortest contact between those is H–H at 2.15 Å. Between atoms other than H it is C–F at 3.11 Å.", "The NH₄F in the mixture lies 11 meV per atom below a measured form, which is in space group P6_3mc (COD 2107259).", "No moments survive from a start with parallel spins.", "The band gap is indirect, from the zone-boundary point k = (0.5, 0, 0) to Γ. The least direct gap lies at Γ. Here k is in the reciprocal axes of the conventional cell."]}, "run_times": {"relaxation_and_ground_state": ["The learned potential PET-MAD, first guess at the structure, which DFT may not use (74 atoms): 38 s on 4 vCPUs (Intel Xeon).", "r²SCAN+rVV10 single point, 2 runs (74 atoms, 16 k-points, spin-polarised): 13 to 20 s each on 16 vCPUs (AMD EPYC).", "r²SCAN+rVV10 relaxation, 5 runs (74 atoms): from 23 s (16 k-points, 2 steps) to 74 s (12 k-points, 6 steps) on 16 vCPUs, summing to 3.7 min.", "r²SCAN+rVV10 single point with band energies, 2 runs (74 atoms, 16 k-points): 23 s (bands at 21 k-points) and 37 s (bands at 48 k-points) on 16 vCPUs.", "Together these used 86 vCPU-minutes."]}}